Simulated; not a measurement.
{"material": "amorphous In₁₁Sn₇Se₈₂", "nominal_atomic_percent": {"In": 11.0, "Se": 82.0, "Sn": 7.0}, "how_its_cells_were_made": "A learned potential (a NEP) cooled 6 melts of about 100 atoms (starting temperature 1200 K) at 0.7 K/ps, under 0.3 GPa, and another, PET-MAD, annealed them. VASP, in r²SCAN+rVV10 without spin, then relaxed each glass's atoms and volume at 0 K. The melts were cooled under a load, which was chosen to bring six trial glasses near their measured densities. So fast a quench leaves more disorder than a real glass has, and the composition may really crystallise or unmix.", "cell": "Number 5 of 6. One cell's values scatter about the glass's.", "atoms_in_the_cell": {"In": 12, "Se": 84, "Sn": 7}, "structure": {"method": "A learned potential's quench, last relaxed in r²SCAN+rVV10 by our DFT code.", "cubic_cell_side_angstrom": 14.565, "positions_angstrom": {"In": [[1.55, 10.48, 4.26], [3.16, 2.56, 8.71], [14.1, 10.04, 9.96], [6.74, 9.64, 9.75], [10.9, 8.17, 11.79], [1.28, 11.36, 0.59], [7.23, 11.49, 0.36], [2.62, 14.2, 6.12], [13.86, 1.18, 7.19], [11.82, 4.74, 4.09], [4.29, 10.38, 6.74], [0.34, 8.31, 12.75]], "Se": [[12.97, 10.41, 5.89], [7.47, 1.03, 2.65], [9.61, 2.69, 11.16], [8.65, 5.97, 10.2], [12.65, 9.94, 12.26], [11.34, 1.34, 1.93], [3.36, 14.04, 1.62], [0.49, 12.73, 13.14], [6.22, 12.18, 6.06], [4.66, 5.25, 9.19], [8.46, 11.7, 9.49], [7.88, 5.16, 6.69], [11.62, 11.37, 7.64], [11.73, 10.98, 0.72], [13.29, 0.34, 1.11], [1.79, 9.66, 11.17], [1.69, 7.39, 1.37], [9.89, 6.62, 13.64], [1.94, 3.67, 11.06], [9.04, 13.45, 0.4], [11.42, 6.84, 0.85], [6.99, 7.45, 12.9], [3.76, 5.45, 4.01], [4.42, 13.37, 9.25], [3.99, 9.36, 4.08], [8.67, 10.23, 13.14], [13.18, 2.94, 10.07], [11.17, 4.59, 1.57], [1.52, 2.16, 14.39], [13.43, 1.77, 12.1], [0.39, 8.11, 4.44], [4.9, 2.46, 6.72], [7.88, 7.02, 3.03], [1.8, 1.39, 4.33], [6.45, 8.68, 7.25], [10.09, 3.36, 13.2], [12.49, 6.53, 10.24], [5.17, 14.04, 5.14], [7.23, 14.23, 11.98], [3.13, 8.01, 7.67], [12.48, 3.23, 13.65], [1.59, 4.48, 7.3], [9.23, 8.23, 9.76], [8.5, 9.45, 6.25], [11.35, 13.67, 11.88], [5.11, 1.77, 10.43], [3.03, 5.76, 10.83], [7.26, 10.58, 2.73], [4.31, 11.04, 9.43], [5.33, 8.63, 11.68], [11.52, 6.92, 5.39], [3.11, 2.29, 12.65], [0.49, 12.26, 2.82], [8.14, 1.0, 8.01], [13.41, 12.26, 8.81], [5.57, 2.33, 2.41], [9.54, 4.85, 8.31], [6.1, 5.29, 13.26], [10.92, 2.9, 5.67], [1.53, 0.49, 8.42], [9.81, 14.02, 7.28], [6.3, 3.81, 10.1], [4.91, 14.24, 14.49], [13.37, 7.92, 8.58], [11.1, 11.91, 2.85], [14.06, 5.99, 11.93], [11.89, 1.41, 8.85], [4.52, 12.69, 3.17], [13.45, 14.11, 5.26], [11.44, 9.98, 4.2], [2.57, 6.84, 13.9], [14.45, 4.48, 4.11], [13.93, 3.81, 6.78], [5.33, 5.58, 0.91], [8.9, 8.96, 2.19], [6.85, 4.37, 2.19], [9.42, 13.69, 4.98], [2.25, 3.71, 1.44], [0.29, 4.95, 1.76], [4.87, 11.87, 13.56], [14.48, 8.9, 0.8], [3.82, 10.61, 0.65], [8.08, 1.02, 0.34], [1.95, 11.73, 6.57]], "Sn": [[3.01, 3.38, 5.32], [11.39, 0.72, 4.43], [6.92, 13.84, 9.46], [2.71, 7.45, 5.27], [9.1, 12.49, 12.1], [9.01, 7.08, 5.37], [12.67, 13.01, 14.0]]}}, "density": {"method": "The volume that VASP's r²SCAN+rVV10 gave after the learned potential's quench.", "known_error": "It was about 4% under the measured density in 32 chalcogenide glasses and films.", "g_per_cm3": 4.75}, "thermal_conductivity": {"method": "Calculated by the harmonic theory of Allen and Feldman, in r²SCAN+rVV10 without spin, by our plane-wave PAW DFT code. That relaxed the cell's atoms again at its volume, to 0.003 eV/Å, and found its force constants by perturbation theory, at 300 eV and Γ. They were interpolated to 4×4×4 wavevectors. The long-ranged forces of the Born charges are left out in this cell, where the filled and empty levels at that k-point, which may be a defect's, lie within 0.5 eV, and the levels there are smeared by 0.05 eV. A mode's diffusivity sums its couplings to the others by the heat flux, and we gave that sum's delta function a Gaussian's standard deviation of 0.33 meV, which is four spacings of the lower half of the modes. The modes have Bose–Einstein statistics, and the structure is frozen at every temperature. Anharmonicity, the long free paths of sound waves, any electrons' heat and a film's interfaces are left out.", "known_error": "It usually reads low, and it failed its check on changes. For about 35 chalcogenide glasses and films at room temperature, it gave a median of about 0.75 of the measured value, and 0.6 to 1.15 for eight in ten. Most bulk selenides read about 0.7, as did Ge₂Sb₂Te₅, the best-measured film, while one laboratory's films and two Te-rich glasses mostly read high. It followed the changes among bulk Ge–Ga–Se glasses, but among like tellurides it did worse than assuming none. Other temperatures are unchecked, and many such glasses soften or crystallise below 600 K.", "at_300_k_w_per_m_k": 0.139, "along_x_y_and_z_at_300_k_w_per_m_k": [0.119, 0.141, 0.158], "by_temperature_w_per_m_k": {"100 K": 0.129, "150 K": 0.135, "200 K": 0.138, "250 K": 0.139, "300 K": 0.139, "400 K": 0.14, "500 K": 0.14, "600 K": 0.141}}, "run_times": ["r²SCAN+rVV10 relaxation, perturbation theory and Allen–Feldman sums in our DFT code (103 atoms): 1,119 s on 16 vCPUs (AMD EPYC)."]}